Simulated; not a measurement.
{"molecule": "W(CO)5(py)", "what": "The cross section and rate for the ionisation of pentacarbonyl(pyridine)tungsten by electrons, with its polarisability, in the gas", "formula": "C10H5NO5W", "ligands": {"CO": "carbonyl", "py": "pyridine"}, "about": "Each species is calculated as one molecule in vacuum, in its lowest form found. Molecules are chosen to fill series, and some have never been made.", "series": ["The ions of W(CO)5L (L neutral), in the gas"], "method": {"structure": "The lowest form found of the neutral, a singlet, from starts that the learned potential OrbMol-v2 proposed. It was relaxed in ωB97X-D3(BJ), in PySCF.", "cross_section": "The binary-encounter-Bethe (BEB) model of Kim and Rudd (Phys. Rev. A 50, 3954), a formula with no fitted constant, on the binding and kinetic energies of Hartree–Fock orbitals from PySCF 2.15.1. Those are in def2-TZVP. The level with the largest share (99%) of the orbital that ωB97X-D3(BJ)'s ion lacks is moved to ωB97M-V's vertical ionisation energy, as is any that lies above that, and the others keep Hartree–Fock's energies, which are often too deep. The rates depend strongly on those levels, so they're rougher than the peak. It's the total over all the ions that a collision gives, but leaves out excitation followed by autoionisation. Orbitals of like energies are listed together. Atoms beyond Ne have that basis uncontracted, and SBKJC core potentials, after Huo and Kim (Chem. Phys. Lett. 319, 576). Ionisation from those cores is left out.", "on_G₀W₀'s_levels": "The same sum, on ωB97X-D3(BJ)'s orbitals in that basis, with their binding energies from PySCF's G₀W₀ (density-fitted, by analytic continuation), and with no level moved. Each estimates a band of the photoelectron spectrum, without spin–orbit coupling, though beyond about 20 eV a real band often breaks up into satellites. Levels that DFT puts deeper than 40 eV only keep DFT's energies, and are marked so. A level's make-up is Löwdin's, in the free atoms' orbitals.", "dipole_and_polarisability": "ωB97M-V without its VV10 term, in PySCF, with all electrons in x2c-TZVPPall and diffuse functions. The polarisability is the electronic part alone, from the dipole in small static fields."}, "checks_against_measurements": ["On 1 measured peak cross section of a transition metal's compound, BEB on Hartree–Fock's levels is off by 0.30 Å² (2.0%), but that is too few to judge. BEB on G₀W₀'s levels is off by 9.7%.", "The rates, and the cross sections away from the peak, aren't checked.", "On 23 measured first photoelectron bands of transition metals' compounds (mostly closed shells), G₀W₀ is off by a mean of 0.25 eV (2.6%) and at most 0.7 eV, which passes the limit of 5% that was set beforehand. Their deeper levels aren't checked.", "On 16 measured polarisabilities (of hydrides, halides, three metallocenes and OsO4), ωB97M-V is off by a mean of 0.31 Å³ (3.6%), which passes the limit of 6% that was set beforehand, as do its trends. It had no case like this one, so this counts as unchecked."], "doubts": ["Some of these results are doubtful; see the notes after them."], "vertical_ionisation_energy_eV": {"ωB97M-V": 7.07, "PBE0-D3(BJ)": 7.41, "r²SCAN-D4": 7.51, "B2GP-PLYP-D3(BJ)": 7.47}, "Hartree–Fock_orbitals_[binding_eV,kinetic_eV,electrons]": [[7.6, 40.3, 2, "moved to the ionisation energy"], [7.7, 40.5, 2], [8.0, 39.3, 2], [10.6, 28.8, 2], [11.9, 31.9, 2], [13.7, 47.7, 2], [15.3, 39.3, 2], [15.6, 51.3, 4], [16.1, 48.7, 6], [16.4, 40.5, 2], [16.9, 54.1, 4], [17.2, 48.4, 12], [17.5, 48.4, 4], [17.6, 36.0, 2], [18.8, 40.3, 2], [18.9, 46.0, 2], [19.3, 42.3, 2], [20.7, 61.1, 2], [20.9, 36.0, 2], [21.5, 69.5, 6], [22.4, 54.4, 2], [24.6, 42.2, 4], [29.4, 43.9, 2], [30.8, 44.4, 2], [35.8, 49.4, 2], [39.4, 76.7, 2], [40.6, 77.3, 8], [52.1, 48.8, 6], [92.0, 36.3, 2], [308.4, 436.0, 20], [425.6, 601.9, 2], [561.4, 794.4, 10]], "BEB_cross_section_Å²": {"8 eV": 0.29, "10 eV": 1.63, "12 eV": 3.01, "15 eV": 5.14, "20 eV": 9.76, "30 eV": 18.8, "50 eV": 27.1, "70 eV": 29.5, "100 eV": 29.6, "200 eV": 24.5, "500 eV": 14.9, "1000 eV": 9.2}, "its_peak": {"eV": 84, "Å²": 29.9}, "BEB_rate_coefficient_for_Maxwellian_electrons_m³_per_s": {"kT = 2 eV": {"value": 1.7e-15, "with_the_methods'_highest_and_lowest_ionisation_energies": [1.5e-15, 1.7e-15]}, "kT = 3 eV": {"value": 9e-15, "with_the_methods'_highest_and_lowest_ionisation_energies": [8.3e-15, 9e-15]}, "kT = 5 eV": {"value": 4.3e-14, "with_the_methods'_highest_and_lowest_ionisation_energies": [4.2e-14, 4.3e-14]}, "kT = 10 eV": {"value": 2e-13, "with_the_methods'_highest_and_lowest_ionisation_energies": [2e-13, 2e-13]}}, "on_G₀W₀'s_levels": {"G₀W₀_levels_[binding_eV,kinetic_eV,electrons,make-up]": [[7.2, 43.6, 4, "60% W 5d, 22% O 2p"], [7.6, 43.0, 2, "59% W 5d, 26% O 2p"], [10.6, 31.0, 2, "98% C 2p"], [11.5, 34.8, 2, "67% C 2p, 27% N 2p"], [11.9, 49.2, 2, "43% N 2p, 30% C 2p"], [13.3, 50.4, 2, "34% C 2p, 31% C 2s"], [13.3, 52.4, 2, "36% C 2s, 29% C 2p"], [13.9, 42.5, 2, "53% C 2p, 24% H 1s"], [13.9, 50.4, 2, "31% C 2p, 26% O 2p"], [14.3, 53.0, 4, "63% O 2p, 31% C 2p"], [14.9, 44.7, 4, "41% C 2p, 30% O 2p"], [14.9, 50.5, 2, "30% W 5d, 26% O 2p"], [15.0, 55.3, 4, "70% O 2p, 27% C 2p"], [15.2, 41.1, 2, "43% C 2p, 35% O 2p"], [15.3, 49.5, 10, "55% O 2p, 36% C 2p"], [15.8, 37.2, 2, "62% C 2p"], [16.0, 55.2, 2, "45% O 2p, 20% C 2p"], [17.1, 36.1, 2, "41% C 2p, 36% H 1s"], [17.2, 42.7, 2, "74% C 2p"], [17.5, 66.0, 2, "46% O 2p, 22% C 2s"], [18.2, 69.5, 6, "53% O 2p"], [18.6, 34.6, 2, "46% C 2p, 20% H 1s"], [18.9, 46.9, 2, "26% C 2s, 23% C 2p"], [21.5, 42.9, 4, "42% C 2p, 29% C 2s"], [25.2, 44.8, 2, "59% C 2s"], [26.2, 45.5, 2, "55% C 2s, 26% C 2p"], [30.2, 50.1, 2, "38% N 2s, 33% C 2s"], [33.0, 77.9, 2, "58% O 2s"], [34.0, 78.5, 8, "58% O 2s"], [47.1, 49.1, 6, "96% W 5p", "DFT's"], [82.6, 37.0, 2, "93% W 5s", "DFT's"], [282.0, 435.4, 20, "99% C 1s", "DFT's"], [394.2, 601.4, 2, "100% N 1s", "DFT's"], [524.7, 793.7, 10, "100% O 1s", "DFT's"]], "BEB_cross_section_Å²": {"8 eV": 0.474, "10 eV": 1.86, "12 eV": 3.29, "15 eV": 5.89, "20 eV": 12.7, "30 eV": 23.3, "50 eV": 32.5, "70 eV": 35.0, "100 eV": 34.7, "200 eV": 28.4, "500 eV": 17.1, "1000 eV": 10.5}, "its_peak": {"eV": 80, "Å²": 35.2}, "BEB_rate_coefficient_for_Maxwellian_electrons_m³_per_s": {"kT = 2 eV": 2e-15, "kT = 3 eV": 1.1e-14, "kT = 5 eV": 5.3e-14, "kT = 10 eV": 2.5e-13}, "agreement": "Its first level, at 7.11 eV, is within 1% of ωB97M-V's vertical ionisation energy without its spin–orbit shift. Its peak is 18% above that on Hartree–Fock's levels, and its rate at kT = 3 eV is 20% above theirs."}, "in_ωB97M-V": {"dipole_moment_D": 8.14, "mean_polarisability_Å³": 29.3}, "atoms_in_ωB97X-D3(BJ)_Å": "W 0.000 0.000 0.000; C 1.804 0.186 -0.818; O 2.849 0.294 -1.293; C -0.711 -0.700 -1.797; O -1.077 -1.091 -2.810; C 0.764 0.705 1.773; O 1.220 1.105 2.746; C 0.490 -1.916 0.560; O 0.794 -2.982 0.851; C -0.427 1.922 -0.590; O -0.628 2.998 -0.930; C -2.596 0.762 1.709; C -3.851 0.675 2.301; C -4.613 -0.475 2.098; C -4.081 -1.491 1.306; C -2.817 -1.319 0.752; N -2.081 -0.214 0.946; H -1.970 1.646 1.845; H -4.218 1.502 2.912; H -5.604 -0.576 2.549; H -4.634 -2.413 1.113; H -2.367 -2.092 0.127", "notes_on_the_results": {"doubts": ["ωB97M-V lies 0.33 eV outside the other functionals' range for the vertical ionisation energy, so the main value is unsure. In smaller compounds of transition metals where it did so, CCSD(T) usually lay towards the others."]}, "run_times": ["ωB97X-D3(BJ) relaxations of a neutral species, with its vibrations, and its single points in four functionals and with spin–orbit coupling, and its ions at that structure, its Hartree–Fock orbitals and its dipole in small fields, in PySCF (22 atoms): 3,697 s on 32 vCPUs (AMD EPYC).", "ωB97X-D3(BJ) single points of a neutral and its cation, with the neutral's Hartree–Fock orbitals and G0W0 levels, in PySCF (22 atoms): 741 s on 32 vCPUs (AMD EPYC)."]}